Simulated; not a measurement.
{"title": "On Ru(0001) with an adatom, one Ru atom takes 4 CO", "sort": "ligands on a metal's adatom", "process": "A model of a step in thermal atomic layer etching. Materials and reagents are varied systematically, so this pair needn't be a known or workable etch.", "surface": "Ru(0001) with an adatom. The reacting atom is the added Ru. It starts with 3 Ru as neighbours.", "notation": "Each energy is that of its equation's right side less the left, so it's negative where energy is released. What isn't in square brackets is a gas.", "series": [{"series": "On metals with an adatom, a metal atom takes 4 CO", "what_changes": "the surface", "here": "Ru(0001) with an adatom"}, {"series": "On Ru(0001) with an adatom, one Ru atom takes one CO after another", "what_changes": "their number", "here": 4}], "method": {"slab": "The slab was cut from the crystal at r²SCAN+rVV10's lattice, with 3 atomic layers, of which the lowest is held at the bulk's places. One further atom sits where the crystal would go on. For this record DFT relaxed all but the 25 held atoms of the slab's 76 (Ru₇₆), in a periodic cell of 13.49 by 13.49 Å at 60° (1.57 nm²) that is 25 Å high.", "dft": "Plane-wave PAW DFT in our DFT code, with a cutoff of 570 eV (around which the plane waves fade out), a 3×3 mesh of k-points centred on Γ, Gaussian smearing of 0.1 eV and a dipole correction. Each gas is one molecule in a box, at the same cutoff. Structures were converged on r²SCAN+rVV10's own forces, to 0.03 eV/Å unless a doubt says otherwise, by our optimiser, in which a learned potential only chooses the next point. Each energy is then a single point with a search for lower electronic states, magnetic ones included. The values in rev-vdW-DF2 and RPBE are such single points on r²SCAN+rVV10's structures, and not those methods' own minima or saddles. RPBE has no dispersion term, so can put a state that dispersion binds, as it does a large adsorbed molecule, far too high. VASP 6.6.1 repeated r²SCAN+rVV10's single points, with its own PAW datasets and a cutoff of 600 eV.", "search": "Each changed surface was searched with the potential PET-MAD-S 1.6, learned from r²SCAN without spin, with D3(BJ) added, in 144 relaxations from random starts, short hot dynamics and ligands placed anew. The lowest forms were then annealed and ranked again by a second learned potential, for further starts. Only forms in which every ligand is whole and bonded to the reacting atom, and no other metal atom has moved by over 1.6 Å, were counted. Each ligand also had to be no more than 0.3 Å further from the adatom than from the terrace. Molecules' shapes and spins were searched with the learned potential OrbMol-v2. DFT relaxed the lowest one or few of each, and its own lowest is given. A lower form may exist.", "crystal": "The bulk crystal is Ru in the space group P6_3/mmc, relaxed in r²SCAN+rVV10, with a 20×20×11 mesh of k-points."}, "known_errors": ["This sort of step hasn't been checked against measurements on surfaces.", "A search with twice the effort and another seed led DFT to a form of one of the changed surfaces over 0.1 eV lower in 11 of 46 repeated cases (by up to 1.33 eV). Those repeats were made without any deeper search. On halides, slabs with 1.5 to 2.1 times the atoms changed 12 cases' energies by 0.076 eV on average (2.1% of their mean size), and by at most 0.22. VASP, on the same structures and where it found the same total moments, changed 26 cases' energies by 0.035 eV on average (1.3% of their mean size), and by at most 0.18. A finer k-mesh changed 24 cases' energies by 0.007 eV on average (0.2% of their mean size), and by at most 0.08.", "Molecules and crystals passed our check of the changes between like cases, against measured or tabulated enthalpies, which include the vibrations that these energies lack. r²SCAN+rVV10's mean errors, with their shares of the enthalpies' mean size, were 0.17 eV (5%) for 19 sublimations of halides, 0.10 eV (9%) for 13 gaseous dimers and adducts, 0.31 eV (33%) for 9 gas reactions that each exchange two to four F for Cl (half of it from InF₃ alone) and 0.33 eV (35%) for 4 reactions that form gaseous acetylacetonates. In the first two groups its values mostly lie above the enthalpies. On r²SCAN+rVV10's structures the four shares were 4, 8, 50 and 52% in HSE06-D3(BJ); 11, 10, 39 and 46% in rev-vdW-DF2; 43, 42, 41 and 53% in RPBE; 4, 5, 35 and 24% in ωB97M-V.", "No carbonyl was checked against measurements, and these methods may all bind CO far too strongly. The hybrids bind two CO to gaseous CoCl₂, NiCl₂ and CuCl 24 to 59% more weakly than r²SCAN+rVV10 does.", "Energies are electronic ones, extrapolated to no smearing, with no zero-point, thermal or entropy terms and no spin–orbit coupling. They hold for this slab and coverage, and the slab's size wasn't varied for this case.", "These are differences between minima. No barrier was calculated, nor any decomposition of the ligands, and each gas is the one written molecule, though some would condense or form larger ones."], "doubts": ["Some of these results are doubtful; see the notes after them."], "values": [{"quantity": "energy to take up the last ligand", "definition": "[the surface with 3 CO on its Ru atom] + CO → [the surface with 4 CO on its Ru atom]", "eV": {"r²SCAN+rVV10": -1.86, "rev-vdW-DF2": -1.67, "RPBE": -1.01, "r²SCAN+rVV10 in VASP": -1.87}, "agreement": "The 2 methods with dispersion agree on the sign, and span 0.19 eV, or 10% of r²SCAN+rVV10's value. RPBE, without dispersion, has the same sign as r²SCAN+rVV10."}, {"quantity": "energy for the atom to leave with its ligands", "definition": "[the surface with 4 CO on its Ru atom] → [the surface without its Ru atom] + Ru(CO)₄", "eV": {"r²SCAN+rVV10": 4.05, "rev-vdW-DF2": 3.53, "RPBE": 1.74, "r²SCAN+rVV10 in VASP": 4.07}, "agreement": "The 2 methods with dispersion agree on the sign, and span 0.52 eV, or 13% of r²SCAN+rVV10's value. RPBE, without dispersion, has the same sign as r²SCAN+rVV10."}, {"quantity": "energy of the whole removal from this site", "definition": "[the starting surface] + 4 CO → [the surface without its Ru atom] + Ru(CO)₄", "eV": {"r²SCAN+rVV10": -3.78, "rev-vdW-DF2": -3.71, "RPBE": -3.62, "r²SCAN+rVV10 in VASP": null}, "agreement": "The 2 methods with dispersion agree on the sign, and span 0.07 eV, or 2% of r²SCAN+rVV10's value. RPBE, without dispersion, has the same sign as r²SCAN+rVV10."}, {"quantity": "energy of the whole removal from the bulk crystal", "definition": "[one Ru atom's share of the bulk crystal] + 4 CO → Ru(CO)₄", "eV": {"r²SCAN+rVV10": -2.05, "rev-vdW-DF2": -1.98, "RPBE": -2.03}, "agreement": "The 2 methods with dispersion agree on the sign, and span 0.07 eV, or 3% of r²SCAN+rVV10's value. RPBE, without dispersion, has the same sign as r²SCAN+rVV10."}], "notes": ["In the search for the surface with 3 CO on its Ru atom, the learned potential met a form 0.13 eV below its own lowest, in which a ligand lay over 0.3 Å nearer to a terrace atom than to the reacting one, and which DFT didn't calculate. That form was passed over, so the state may be metastable.", "With 3 CO, a CO is bound side-on, by its O too.", "In the search for the surface with 4 CO on its Ru atom, the learned potential met a form 0.36 eV below its own lowest, in which a ligand was no longer bonded to the reacting atom, and which DFT didn't calculate. That form was passed over, so the state may be metastable.", "With 4 CO, a CO is bound side-on, by its O too.", "In rev-vdW-DF2 the atoms' moments differ much from r²SCAN+rVV10's in the starting surface.", "In RPBE the atoms' moments differ much from r²SCAN+rVV10's in the starting surface.", "VASP gave no energy for the starting surface. Its self-consistent calculation didn't converge in its time."], "states": {"about": "All of these are r²SCAN+rVV10's, unless a key names another method. An atom's number is its place in the cell, and a bonded neighbour is any atom within about 1.3 times the sum of the covalent radii. Atoms' moments are Hirshfeld's. Where a molecule has no bound empty level, its LUMO is a state of its box. A d band's centre is taken from 10 eV below the Fermi level to 5 eV above. The dipole is the whole cell's, and is positive where its positive end is on top. Numbers differ from state to state. Positions are those of the reacting atom, its ligands and their bonded neighbours, or of the atoms around a vacancy, with the vacuum along +z.", "each": [{"state": "the starting surface", "formula": "Ru₇₆", "bonded_neighbours_Å": {"Ru76": "Ru69 2.41, Ru64 2.41, Ru68 2.41"}, "bonds_that_tie_it_to_the_surface_Å": {"Ru76": [2.41, 2.41, 2.41]}, "bader_charges_e": {"Ru76": 0.0}, "moments_muB": {"cell": 2.05, "Ru76": 1.57}, "work_function_eV": 4.77, "d_band_centres_from_the_fermi_level_eV": {"Ru76": -1.47}, "dipole_e_Å": 0.26, "positions_Å": "Ru64 10.79 4.57 10.15; Ru68 9.35 7.06 10.15; Ru69 12.23 7.06 10.15; Ru76 10.79 6.23 11.90"}, {"state": "the surface with 3 CO on its Ru atom", "formula": "Ru₇₆C₃O₃", "other_starts_relaxed_by_dft_lie_higher_by_eV": [0.0, 0.03, 0.17], "bonded_neighbours_Å": {"Ru76": "C77 1.89, C79 1.89, C81 1.94, Ru69 2.50, Ru68 2.83, Ru73 2.83"}, "bonds_that_tie_it_to_the_surface_Å": {"Ru76": [2.5, 2.83, 2.83]}, "ligands'_bonds_to_metal_atoms_Å": ["CO: C77–Ru76 1.89", "CO: C79–Ru76 1.89", "CO: C81–Ru68 2.26, C81–Ru72 2.41, C81–Ru73 2.17, C81–Ru76 1.94, O82–Ru72 2.18"], "rise_from_its_starting_place_Å": 0.4, "bader_charges_e": {"Ru76": 0.55, "C77": 0.97, "C79": 0.97, "C81": 0.47, "sum over the ligands": -1.07}, "work_function_eV": 5.34, "d_band_centres_from_the_fermi_level_eV": {"Ru76": -1.71}, "dipole_e_Å": -0.23}, {"state": "the surface with 4 CO on its Ru atom", "formula": "Ru₇₆C₄O₄", "other_starts_relaxed_by_dft_lie_higher_by_eV": [0.02, 0.11], "bonded_neighbours_Å": {"Ru76": "C83 1.87, C77 1.89, C81 1.99, C79 2.06, Ru69 2.61, Ru73 2.80, Ru68 2.93"}, "bonds_that_tie_it_to_the_surface_Å": {"Ru76": [2.61, 2.8, 2.93]}, "ligands'_bonds_to_metal_atoms_Å": ["CO: C77–Ru76 1.89", "CO: C79–Ru68 2.17, C79–Ru72 2.29, C79–Ru73 2.23, C79–Ru76 2.06, O80–Ru72 2.15", "CO: C81–Ru69 2.12, C81–Ru76 1.99", "CO: C83–Ru76 1.87"], "rise_from_its_starting_place_Å": 0.5, "bader_charges_e": {"Ru76": 0.67, "C77": 1.03, "C79": 0.41, "C81": 0.66, "C83": 0.98, "sum over the ligands": -1.59}, "work_function_eV": 5.34, "d_band_centres_from_the_fermi_level_eV": {"Ru76": -1.96}, "dipole_e_Å": -0.21, "positions_Å": "Ru65 13.50 4.67 10.13; Ru68 9.44 7.00 10.17; Ru69 12.17 6.98 10.07; Ru72 8.05 9.36 10.12; Ru73 10.81 9.34 10.15; Ru76 11.22 7.71 12.39; C77 10.42 7.04 13.97; O78 9.92 6.63 14.91; C79 9.45 8.52 11.72; O80 8.45 9.07 12.21; C81 12.43 6.18 12.01; O82 13.07 5.22 12.36; C83 12.24 8.91 13.40; O84 12.85 9.66 14.03"}, {"state": "CO", "formula": "CO", "bader_charges_e": {"C1": 1.21}}, {"state": "the surface without its Ru atom", "formula": "Ru₇₅", "work_function_eV": 5.07, "dipole_e_Å": 0.0}, {"state": "Ru(CO)₄", "formula": "RuC₄O₄", "bonded_neighbours_Å": {"Ru1": "C6 1.92, C2 1.92, C4 1.92, C8 1.92"}, "bader_charges_e": {"Ru1": 0.71, "C2": 0.99, "C4": 0.99, "C6": 0.99, "C8": 0.99}, "homo_lumo_gap_eV": {"r²SCAN+rVV10": 2.09}, "positions_Å": "Ru1 8.50 8.08 7.93; C2 7.03 7.73 6.75; O3 6.21 7.70 5.95; C4 9.96 9.22 8.42; O5 10.77 10.03 8.54; C6 7.38 8.64 9.38; O7 6.77 8.79 10.34; C8 9.63 6.74 7.15; O9 10.26 5.83 6.86"}]}, "notes_on_the_results": {"doubts": ["The program warned of the electronic state or energy of the surface with 3 CO on its Ru atom (unconfirmed state).", "The program warned of the electronic state or energy of the surface with 4 CO on its Ru atom (unconfirmed state)."]}, "run_times": ["r²SCAN+rVV10 relaxation in our DFT code, with the learned potential PET-MAD choosing the steps, 8 runs (76 to 84 atoms): 628 to 2,308 s each on 32 vCPUs (AMD EPYC).", "r²SCAN+rVV10 single point in our DFT code, with a search for lower electronic states, 8 runs (76 to 84 atoms): 625 to 2,417 s each on 32 vCPUs (AMD EPYC).", "rev-vdW-DF2 single point in our DFT code, with a search for lower electronic states (76 atoms): 270 s on 32 vCPUs (AMD EPYC).", "RPBE single point in our DFT code, with a search for lower electronic states (76 atoms): 282 s on 32 vCPUs (AMD EPYC).", "search for low forms with the learned potential PET-MAD and D3(BJ), 5 runs (75 to 84 atoms): 1,035 to 1,659 s each on 16 vCPUs (AMD EPYC).", "anneals by molecular dynamics, and relaxations with a learned potential, and not DFT, 3 runs (75 to 84 atoms): 48 to 162 s each on one shared H100.", "rev-vdW-DF2 single point in our DFT code, with a search for lower electronic states, 3 runs (75 to 84 atoms): 595 to 872 s each on 16 vCPUs (AMD EPYC, Intel Xeon).", "RPBE single point in our DFT code, with a search for lower electronic states, 3 runs (75 to 84 atoms): 503 to 833 s each on 16 vCPUs (AMD EPYC).", "search for a molecule's low forms with the learned potential OrbMol-v2, 2 runs (3 to 9 atoms): 7 to 64 s each on 8 vCPUs (AMD EPYC).", "r²SCAN+rVV10 relaxation of a molecule in our DFT code, with the learned potential OrbMol-v2 choosing the steps, 2 runs (2 to 9 atoms): 11 to 116 s each on 16 vCPUs (AMD EPYC).", "r²SCAN+rVV10 single point of a molecule in our DFT code, with a search for lower electronic states, 2 runs (2 to 9 atoms): 36 to 101 s each on 8 vCPUs (AMD EPYC).", "rev-vdW-DF2 single point of a molecule in our DFT code, with a search for lower electronic states, 2 runs (2 to 9 atoms): 18 to 40 s each on 8 vCPUs (AMD EPYC).", "RPBE single point of a molecule in our DFT code, with a search for lower electronic states, 2 runs (2 to 9 atoms): 11 to 20 s each on 8 vCPUs (AMD EPYC).", "r²SCAN+rVV10 relaxation in our DFT code, with the learned potential PET-MAD choosing the steps (75 atoms): 186 s on 16 vCPUs (AMD EPYC).", "r²SCAN+rVV10 single point in our DFT code, with a search for lower electronic states (75 atoms): 2,138 s on 16 vCPUs (AMD EPYC).", "r²SCAN+rVV10 single point of the bulk crystal in our DFT code, with a search for lower electronic states (2 atoms): 7 s on 16 vCPUs (AMD EPYC).", "rev-vdW-DF2 single point of the bulk crystal in our DFT code, with a search for lower electronic states (2 atoms): 6 s on 16 vCPUs (AMD EPYC).", "RPBE single point of the bulk crystal in our DFT code, with a search for lower electronic states (2 atoms): 5 s on 16 vCPUs (AMD EPYC)."]}